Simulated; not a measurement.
{"formula": "Mn3Pd2Pt3", "space_group": "Cmmm", "property": "relaxed structure and formation energy", "method": {"name": "r²SCAN", "program": "our DFT code", "known_error": "On magnetic metals in our tests, it missed measured formation enthalpies by 0.08 eV per atom and volumes by 2% on average. Its competing phases and elements may have used any of our builds. Put on one zero, their energies agreed within 0.13 meV per atom in nine of ten, but about one magnetic run in fifty ended in another state."}, "notes": ["A learned potential took the relaxation's first steps, and DFT finished it. No distortion of lower symmetry was looked for, except any that an order of spins or orbitals brings, so the crystal may be unstable against one.", "The values with spin–orbit coupling rest on a further run, with no atom moved and the spins started along c. All the others leave it out. In our tests on six compounds, our DFT code and VASP differed by 0.01 eV per atom on average in the coupling's effect on the formation energy.", "The hull is built from a list of measured and predicted phases of these elements, in the same method. Most of those were relaxed by a learned potential and then loosely by DFT, which in a few left the potential's cell as it was.", "In our tests the cohesive energies of 22 transition metals missed by 0.4 eV per atom on average, and a compound carries its elements' errors in proportion.", "The states at the Fermi level are averaged over about 0.1 eV.", "A label such as Mn1 counts that element's sites, in the structure's order.", "The formation energy is relative to antiferromagnetic δ-Mn (lower in r²SCAN than its usual form), fcc Pd (ferromagnetic in r²SCAN, unlike the real metal; the moments lower that metal by about 10 meV per Pd atom) and fcc Pt.", "Our list of phases has no other structure of this formula, so none was compared.", "r²SCAN can give a metal moments that are too large, or that the real one lacks, and can choose the wrong order.", "r²SCAN's large moments on Mn made several metals' volumes over 5% too large in our tests."], "structure": {"cell": {"a": 7.565, "b": 7.903, "c": 3.966}, "sites": [["Mn", "2a", 0, 0, 0], ["Mn", "4j", 0, 0.2641, 0.5], ["Pd", "4e", 0.25, 0.25, 0], ["Pt", "2b", 0.5, 0, 0], ["Pt", "4h", 0.2343, 0, 0.5]], "relaxed_in": "r²SCAN", "before_relaxation": {"source": "a calculated one from the Open Quantum Materials Database", "space_group": "Cmmm", "cell": {"a": 7.284, "b": 8.18, "c": 4.067}, "sites": [["Mn", "2a", 0, 0, 0], ["Mn", "4j", 0, 0.2738, 0.5], ["Pd", "4e", 0.25, 0.25, 0], ["Pt", "2b", 0.5, 0, 0], ["Pt", "4h", 0.2238, 0, 0.5]]}}, "values": {"formation_energy_eV_per_atom": -0.574, "energy_above_hull_meV_per_atom": 15, "cohesive_energy_eV_per_atom": 4.94, "band_gap_eV": 0.0, "states_at_fermi_level_per_eV_per_atom": 0.48, "unenhanced_sommerfeld_coefficient_mJ_per_K2_per_mol_of_atoms": 1.14, "density_g_per_cm3": 13.49, "volume_Å3_per_atom": 14.82, "magnetic_order": "ferrimagnetic", "kind_of_order_is_decided_in_this_method": true, "net_moment_μB_per_formula_unit": 4.27, "formation_energy_with_spin_orbit_eV_per_atom": -0.558, "band_gap_with_spin_orbit_eV": 0.0, "states_at_fermi_level_with_spin_orbit_per_eV_per_atom": 0.47, "dimensions_of_bonding": 3, "is_polar": false, "nearest_neighbours_Å": {"Mn–Pt": 2.66, "Pd–Pt": 2.74}, "neighbours": {"Mn1": "4 Pt at 2.66 Å, 4 Pd at 2.74 Å and 4 Mn at 2.88 Å [cuboctahedron]", "Mn2": "6 Pt (2 at 2.72 and 4 at 2.74 Å), 4 Pd at 2.74 Å and 2 Mn at 2.88 Å [cuboctahedron]", "Pd": "6 Pt (2 at 2.74 and 4 at 2.80 Å) and 6 Mn at 2.74 Å [cuboctahedron]", "Pt1": "4 Mn at 2.72 Å, 4 Pd at 2.74 Å and 4 Pt at 2.82 Å [cuboctahedron]", "Pt2": "6 Mn (2 at 2.66 and 4 at 2.74 Å), 4 Pd at 2.80 Å and 2 Pt at 2.82 Å [cuboctahedron]"}, "shortest_distances_of_other_pairs_Å": {"Pd–Pd": 3.78}, "lowest_mixture_of_other_formulas": [{"formula": "MnPdPt", "space_group": "P4/mmm", "share_of_atoms": 0.75, "formation_energy_eV_per_atom": -0.532, "structure_is_from": "our own calculations"}, {"formula": "MnPt", "space_group": "P4/mmm", "share_of_atoms": 0.25, "formation_energy_eV_per_atom": -0.76, "structure_is_from": "the Materials Project"}], "energy_above_that_mixture_meV_per_atom": 15}, "run_times": {"relaxation_and_ground_state": ["The learned potential PET-OMat, first guess at the structure, which DFT may not use (8 atoms): 10 s on 4 vCPUs (AMD EPYC).", "Our DFT code, r²SCAN single point, 6 runs (8 atoms, spin-polarised): from 11 s (72 k-points) to 19 s (288 k-points, light settings) on 4 vCPUs (AMD EPYC), summing to 98 s.", "Our DFT code, r²SCAN single point, 12 runs (spin-polarised): from 9 s (16 atoms, 144 k-points, light settings) to 25 s (16 atoms, 192 k-points, light settings) on 16 vCPUs, summing to 2.8 min.", "Our DFT code, r²SCAN relaxation, 3 runs (8 atoms, spin-polarised): from 10 s (300 k-points, 6 steps) to 20 s (800 k-points, 4 steps) on 16 vCPUs (AMD EPYC), summing to 41 s.", "Our DFT code, r²SCAN single point with band energies (8 atoms, 800 k-points, bands at 283 k-points, spin-polarised): 37 s on 16 vCPUs (Intel Xeon).", "Our DFT code, r²SCAN single point with density of states (8 atoms, 192 k-points, 1,536-point k-mesh for the density of states, spin-polarised): 14 s on 16 vCPUs (AMD EPYC).", "Our DFT code, r²SCAN+SOC single point with density of states (8 atoms, 192 k-points, 1,536-point k-mesh for the density of states): 50 s on 16 vCPUs (AMD EPYC).", "Together these used 89 vCPU-minutes."]}}